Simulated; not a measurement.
{"formula": "Y2RhCu3Ge4", "space_group": "P-4m2", "property": "relaxed structure and formation energy", "method": {"name": "r²SCAN", "program": "dft", "known_error": "On alloys and other crystals with few anions or none in our tests, it missed measured formation enthalpies by 0.05 eV per atom and volumes by 1.5% on average. Its competing phases and elements may have used any of our builds. Put on one zero, their energies agreed within 0.13 meV per atom in nine of ten, but about one magnetic run in fifty ended in another state."}, "notes": ["A learned potential took the relaxation's first steps, and DFT finished it. No distortion of lower symmetry was looked for, except any that an order of spins or orbitals brings, so the crystal may be unstable against one.", "The hull is built from a list of measured and predicted phases of these elements, in the same method. Most of those were relaxed by a learned potential and then loosely by DFT, which in a few left the potential's cell as it was.", "In our tests the cohesive energies of 22 transition metals missed by 0.4 eV per atom on average, and a compound carries its elements' errors in proportion.", "The states at the Fermi level are averaged over about 0.1 eV.", "A label such as Cu1 counts that element's sites, in the structure's order.", "The formation energy is relative to hcp Y (ferromagnetic in r²SCAN, unlike the real metal; the moments lower that metal by about 40 meV per Y atom), fcc Rh, fcc Cu and diamond Ge.", "Our list of phases has no other structure of this formula, so none was compared."], "structure": {"cell": {"a": 4.114, "c": 10.024}, "sites": [["Y", "2g", 0, 0.5, 0.2508], ["Rh", "1a", 0, 0, 0], ["Cu", "1b", 0.5, 0.5, 0], ["Cu", "2g", 0, 0.5, 0.6319], ["Ge", "1c", 0.5, 0.5, 0.5], ["Ge", "1d", 0, 0, 0.5], ["Ge", "2g", 0, 0.5, 0.8666]], "relaxed_in": "r²SCAN", "before_relaxation": {"source": "a calculated one from the Alexandria database", "space_group": "P-4m2", "cell": {"a": 4.11, "c": 10.292}, "sites": [["Y", "2g", 0, 0.5, 0.2476], ["Rh", "1a", 0, 0, 0], ["Cu", "1b", 0.5, 0.5, 0], ["Cu", "2g", 0, 0.5, 0.6351], ["Ge", "1c", 0.5, 0.5, 0.5], ["Ge", "1d", 0, 0, 0.5], ["Ge", "2g", 0, 0.5, 0.8657]]}}, "values": {"formation_energy_eV_per_atom": -0.58, "energy_above_hull_meV_per_atom": 73, "cohesive_energy_eV_per_atom": 4.67, "band_gap_eV": 0.0, "states_at_fermi_level_per_eV_per_atom": 0.43, "unenhanced_sommerfeld_coefficient_mJ_per_K2_per_mol_of_atoms": 1.01, "density_g_per_cm3": 7.46, "volume_Å3_per_atom": 16.96, "magnetic_order": "none", "dimensions_of_bonding": 3, "is_polar": false, "nearest_neighbours_Å": {"Cu–Ge": 2.35, "Rh–Ge": 2.45, "Y–Cu": 3.14}, "neighbours": {"Y": "6 Cu (4 at 3.14 and 2 at 3.25 Å), 8 Ge (4 at 3.14 and 4 at 3.24 Å) and 2 Rh at 3.25 Å [1 more Ge at 3.85 Å]", "Rh": "4 Ge at 2.45 Å, 4 Cu at 2.91 Å and 4 Y at 3.25 Å", "Cu1": "4 Ge at 2.45 Å, 4 Rh at 2.91 Å and 4 Y at 3.25 Å", "Cu2": "5 Ge (1 at 2.35 and 4 at 2.45 Å) and 4 Y at 3.14 Å", "Ge1 and Ge2": "4 Cu at 2.45 Å, 4 Ge at 2.91 Å and 4 Y at 3.24 Å [distorted cuboctahedron]", "Ge3": "3 Cu (1 at 2.35 and 2 at 2.45 Å), 2 Rh at 2.45 Å and 4 Y at 3.14 Å"}, "shortest_distances_of_other_pairs_Å": {"Cu–Cu": 3.93}, "lowest_mixture_of_other_formulas": [{"formula": "YCu2Ge2", "space_group": "I4/mmm", "share_of_atoms": 0.75, "formation_energy_eV_per_atom": -0.552, "structure_is_from": "the Materials Project"}, {"formula": "YRh2Ge2", "space_group": "I4/mmm", "share_of_atoms": 0.25, "formation_energy_eV_per_atom": -0.955, "structure_is_from": "the Materials Project"}], "energy_above_that_mixture_meV_per_atom": 73}, "notes_on_the_results": {"notes": ["No lower state came from starting with parallel or opposed spins."]}, "run_times": {"relaxation_and_ground_state": ["The learned potential PET-MAD, first guess at the structure, which DFT may not use (10 atoms): 12 s on 4 vCPUs (AMD EPYC).", "r²SCAN single point, 10 runs: from 8 s (10 atoms, 200 k-points, light settings) to 53 s (20 atoms, 98 k-points, spin-polarised, light settings) on 4 vCPUs (AMD EPYC), summing to 3.6 min.", "r²SCAN single point (20 atoms, 128 k-points, spin-polarised, light settings): 32 s on 16 vCPUs (AMD EPYC).", "r²SCAN relaxation, 2 runs (10 atoms): 17 s (256 k-points, 8 steps) and 20 s (576 k-points, 5 steps) on 16 vCPUs (AMD EPYC).", "r²SCAN single point with band energies (10 atoms, 256 k-points, bands at 148 k-points): 15 s on 16 vCPUs (AMD EPYC).", "Together these used 38 vCPU-minutes."]}}